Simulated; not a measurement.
{"formula": "MnIn3O6", "space_group": "R-3", "property": "magnetocrystalline anisotropy and orbital moments", "method": {"name": "r²SCAN with spin–orbit coupling, in the projected form, by second variation, without the spins' canting", "program": "dft", "known_error": "On insulators with first-row d³ or high-spin d⁵ ions in our tests, it missed the measured anisotropy by up to 0.35 meV per magnetic atom. On eight of those in the DFT code, second variation missed by up to 0.13 meV, which was half of that crystal's measured value, and gave the wrong sign for one with a tiny anisotropy. r²SCAN has no unique form for spins that can tilt. On 60 random magnets with small cells, in the DFT code but with older PAW data and coarser k-meshes, the spin–orbit part in its multicollinear form, which we trust less, differed from the projected form's by a median of 21%, and had the other sign for 6."}, "notes": ["The anisotropy is for 0 K, and includes the dipolar energy. We haven't tested the orbital moments against measurements.", "An element's sites are numbered as they come in the structure.", "The remaining notes are on the crystal's structure and ground state.", "In our tests on oxides of divalent Mn or Ni, the gap in r²SCAN with a U was mostly too narrow, by up to 1.8 eV.", "r²SCAN+U can choose the wrong magnetic order, or give one to a crystal that really has none."], "caution": "Some of these results are doubtful; see the notes after them.", "structure": {"cell": {"a": 9.092, "c": 10.446}, "sites": [["Mn", "3a", 0, 0, 0], ["Mn", "3b", 0, 0, 0.5], ["In", "18f", 0.0428, 0.268, 0.2053], ["O", "18f", 0.0232, 0.221, 0.4025], ["O", "18f", 0.0311, 0.1801, 0.886]], "relaxed_in": "r²SCAN+U (U = 1.7 eV on Mn)", "starting_structure": "a calculated one from the Alexandria database"}, "values": {"anisotropy_constant_MJ_per_m3": -0.025, "anisotropy_energy_meV_per_magnetic_atom": -0.02, "easy_plane_at_right_angles_to": "c", "direction_is_clear_of_the_known_error": false, "spin_magnetisation_T": 0.37, "orbital_moments_μB": {"spins along c": {"Mn1": -0.014}, "spins along a": {"Mn1": -0.014}}}, "ground_state": {"method": "r²SCAN+U", "program": "dft", "energy_above_hull_meV_per_atom": 48, "magnetic_order": "ferromagnetic"}, "notes_on_the_results": {"notes": ["Spin–orbit coupling is added to the collinear state by second variation. In r²SCAN the spin moments within atomic spheres are Mn1 2.69, Mn2 4.14 μB. This calculation leaves out the U, so its moments and gap differ from the ground state's.", "The spins come out lying in the plane at right angles to c. Along c they cost 0.0196 meV per magnetic atom more, so K = −0.0252 MJ/m³, to within about 0.0010 from the k-points and their smearing. K is less than semilocal functionals usually miss by in an insulator, so which direction is easier isn't settled.", "In meV per magnetic atom, the energy along a less that along c is made of −0.0190 from spin–orbit coupling in second variation and −0.0005 from the dipolar fields between the atoms (without a sample's shape). Half the change in each element's spin–orbit energy is Mn −0.0273, In +0.0034, O +0.0045. That splits what two elements cause together equally between them, and would add up to the first part if second order were exact.", "Orbital moments are means over a site's atoms, projected on orthogonalised (Löwdin) atomic orbitals, in second variation, and positive where parallel to the atom's spin.", "The anisotropy field 2|K|/M would be 0.169 T, but no field, magnetic hardness or energy product is given as a value, since K's sign isn't settled.", "The dipolar part is summed over the spin density of the run without spin–orbit coupling. It leaves out each atom's field on itself, taking an atom to be all the points that lie nearest to it. With touching spheres as the atoms, it would be +0.0032 meV per magnetic atom, in place of −0.0005.", "In its projected form, r²SCAN sees the spin density only along the direction that is being tested, so a tilt of the spins away from that direction has no exchange field. Symmetry lets the spins cant when they lie along some of these directions. The projected form leaves out the energy of that canting, which can exceed the whole anisotropy, and reverse its sign. Second variation in the multicollinear form, which includes canting but can also give an ion a false anisotropy, above all one of spin ½, would make the whole energy along a less that along c −0.0257 meV per magnetic atom, in place of −0.0196.", "The finest k-mesh has 1,280 points, with a smearing of 0.1 eV. The directions are compared by their free energies at that smearing. The PAW data and the cutoff, of 594 eV, are the defaults of the DFT code."]}, "run_times": {"this_property": ["r²SCAN single point, 2 runs (20 atoms, spin-polarised): 9 s (54 k-points) and 22 s (160 k-points) on 8 vCPUs (Intel Xeon).", "NumPy and SciPy, dipolar sum over the spin density: 9 s on 8 vCPUs (Intel Xeon).", "r²SCAN single point with force-theorem magnetic anisotropy, continued from the converged state, 2 runs (20 atoms, 160 k-points, 1,280-point k-mesh for the non-self-consistent bands, spin-polarised): 3.6 to 3.8 min each on 8 vCPUs (Intel Xeon).", "Together these used 65 vCPU-minutes."]}}